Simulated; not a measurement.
{"formula": "Ba4As2ICl", "space_group": "P2/m", "property": "band gap", "method": {"name": "HSE06, without phonons or spin–orbit coupling, but for the values that name the coupling", "program": "dft", "known_error": "In our tests on 150 semiconductors to which it gave 1 to 4 eV, HSE06 missed the measured gap by 0.3 eV on average, and was up to about 1 eV too narrow in ionic ones."}, "notes": ["The change that spin–orbit coupling makes to the gap is from HSE06 made self-consistent with it."], "structure": {"cell": {"a": 8.273, "b": 4.774, "c": 8.348, "beta": 109.3}, "sites": [["Ba", "2m", 0.2675, 0, 0.7858], ["Ba", "2n", 0.2454, 0.5, 0.2189], ["As", "1a", 0, 0, 0], ["As", "1e", 0.5, 0.5, 0], ["I", "1f", 0, 0.5, 0.5], ["Cl", "1g", 0.5, 0, 0.5]], "relaxed_in": "r²SCAN+rVV10", "starting_structure": "a calculated one from the Alexandria database"}, "values": {"band_gap_eV": 1.66, "gap_type": "direct", "valence_top_at": "Γ", "conduction_bottom_at": "Γ", "least_direct_gap_eV": 1.66, "band_gap_with_spin_orbit_eV": 1.63, "least_direct_gap_with_spin_orbit_eV": 1.63}, "ground_state": {"method": "r²SCAN+rVV10", "program": "dft", "energy_above_hull_meV_per_atom": 20, "band_gap_eV": 1.25, "band_gap_with_spin_orbit_eV": 1.22, "magnetic_order": "none"}, "run_times": {"this_property": ["HSE06 single point with band energies (8 atoms, 54 k-points, bands at 7 k-points): 35 s on 16 vCPUs (Intel Xeon).", "HSE06 single point (8 atoms, 12 k-points): 8 s on 16 vCPUs (Intel Xeon).", "HSE06+SOC single point (8 atoms, 12 k-points): 62 s on 16 vCPUs (Intel Xeon).", "Together these used 28 vCPU-minutes."]}}